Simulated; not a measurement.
{"formula": "Rb4Pa3US12", "space_group": "Im-3m", "property": "band gap", "method": {"name": "HSE06, without phonons or spin–orbit coupling", "program": "dft", "known_error": "We have no test on such magnets, and in our tests on four magnetic dioxides of actinides HSE06 missed the measured gap by 0.3 eV on average."}, "notes": ["Spin–orbit coupling, which is left out, splits a partly filled f shell, and may change this gap markedly.", "The remaining notes are on the crystal's structure and ground state.", "Few compounds of Pa have been made, so a missing competing phase is likelier than usual.", "A partly filled 5f shell has several states in r²SCAN, and a calculation can end in one that is up to 0.1 eV per atom above the lowest, with another gap and another ranking of the magnetic orders.", "The ground state's moments on uranium are the spins alone, without the orbital moments that spin–orbit coupling brings. The real moments on uranium, and their order, may be quite different, or they may vanish.", "r²SCAN puts the filled 5f levels of uranium too high and the empty ones too low, so the real gap may be much wider than r²SCAN's.", "r²SCAN+rVV10 can choose the wrong magnetic order, or give one to a crystal that really has none."], "caution": "The crystal's structure or ground state is in some doubt; see the notes after the results.", "values": {"band_gap_eV": 1.8, "gap_type": null, "least_direct_gap_eV": null, "band_gap_with_spin_orbit_eV": null}, "structure": {"cell": {"a": 10.45}, "sites": [["Rb", "8c", 0.25, 0.25, 0.25], ["Pa", "6b", 0, 0.5, 0.5], ["U", "2a", 0, 0, 0], ["S", "12d", 0.25, 0, 0.5], ["S", "12e", 0.249, 0, 0]], "relaxed_in": "r²SCAN+rVV10", "starting_structure": "a calculated one from the Alexandria database"}, "ground_state": {"method": "r²SCAN+rVV10", "program": "dft", "energy_above_hull_meV_per_atom": 1, "band_gap_eV": 1.15, "band_gap_with_spin_orbit_eV": 0.96, "magnetic_order": "antiferromagnetic"}, "notes_on_the_results": {"notes": ["Whether the gap is direct is left open, since the calculated cell, of 40 atoms, is nearly 8 copies of a smaller one, whose bands it folds together.", "HSE06 with spin–orbit coupling isn't set up here for magnets. The change that the coupling makes in r²SCAN+rVV10 would leave a gap of 1.61 eV, but what it does to this partly filled shell there needn't hold in HSE06.", "The remaining notes are on the crystal's structure and ground state.", "The spins lie 9.0 Å or more apart and hardly couple, so they would be paramagnetic at all but the lowest temperatures.", "The ground state's band edges weren't searched for again with spin–orbit coupling, so its gap with that may be too wide."]}, "run_times": {"this_property": ["HSE06 single point with band energies, 2 runs (40 atoms, 4 k-points, bands at 5 k-points, spin-polarised): 17 to 34 min each on 32 vCPUs (Intel Xeon).", "PBEsol+U single point, 2 runs (40 atoms, 3 k-points, spin-polarised): 61 s to 6.5 min each on 4 vCPUs (Intel Xeon).", "PBEsol+U search for the lowest filling of the orbitals (40 atoms, 3 k-points, spin-polarised, light settings): 13 min on 4 vCPUs (Intel Xeon).", "Together these used 29 vCPU-hours."]}}